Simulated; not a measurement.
{"formula": "NbNiRh", "space_group": "Amm2", "property": "relaxed structure and formation energy", "method": {"name": "r²SCAN", "program": "dft", "known_error": "On alloys and other crystals with few anions or none in our tests, it missed measured formation enthalpies by 0.05 eV per atom and volumes by 1.5% on average. Its competing phases and elements may have used any of our builds. Put on one zero, their energies agreed within 0.13 meV per atom in nine of ten, but about one magnetic run in fifty ended in another state."}, "notes": ["A learned potential took the relaxation's first steps, and DFT finished it. No distortion of lower symmetry was looked for, except any that an order of spins or orbitals brings, so the crystal may be unstable against one.", "The hull is built from a list of measured and predicted phases of these elements, in the same method. Most of those were relaxed by a learned potential and then loosely by DFT, which in a few left the potential's cell as it was.", "In our tests the cohesive energies of 22 transition metals missed by 0.4 eV per atom on average, and a compound carries its elements' errors in proportion.", "The states at the Fermi level are averaged over about 0.1 eV.", "A label such as Nb1 counts that element's sites, in the structure's order.", "The formation energy is relative to bcc Nb, ferromagnetic fcc Ni and fcc Rh.", "Our list of phases has no other structure of this formula, so none was compared."], "structure": {"cell": {"a": 3.895, "b": 3.585, "c": 12.06}, "sites": [["Nb", "2a", 0, 0, 0], ["Nb", "2b", 0.5, 0, 0.1972], ["Ni", "2a", 0, 0, 0.3458], ["Ni", "2b", 0.5, 0, 0.5256], ["Rh", "2a", 0, 0, 0.6768], ["Rh", "2b", 0.5, 0, 0.8569]], "relaxed_in": "r²SCAN", "before_relaxation": {"source": "a calculated one from the Alexandria database", "space_group": "Amm2", "cell": {"a": 3.954, "b": 3.602, "c": 12.205}, "sites": [["Nb", "2a", 0, 0, 0], ["Nb", "2b", 0.5, 0, 0.1967], ["Ni", "2a", 0, 0, 0.3445], ["Ni", "2b", 0.5, 0, 0.5258], ["Rh", "2a", 0, 0, 0.6757], ["Rh", "2b", 0.5, 0, 0.8573]]}}, "values": {"formation_energy_eV_per_atom": -0.364, "energy_above_hull_meV_per_atom": 41, "cohesive_energy_eV_per_atom": 5.87, "band_gap_eV": 0.0, "states_at_fermi_level_per_eV_per_atom": 0.52, "unenhanced_sommerfeld_coefficient_mJ_per_K2_per_mol_of_atoms": 1.23, "density_g_per_cm3": 10.04, "volume_Å3_per_atom": 14.03, "magnetic_order": "none", "dimensions_of_bonding": 3, "is_polar": true, "nearest_neighbours_Å": {"Nb–Ni": 2.58, "Nb–Rh": 2.6}, "neighbours": {"Nb1": "6 Ni (2 at 2.58 and 4 at 2.66 Å), 4 Rh (2 at 2.60 and 2 at 2.79 Å) and 2 Nb at 3.07 Å [cuboctahedron]", "Nb2": "6 Rh (2 at 2.63 and 4 at 2.66 Å), 4 Ni (2 at 2.65 and 2 at 2.74 Å) and 2 Nb at 3.07 Å [cuboctahedron]", "Ni1": "4 Nb (2 at 2.58 and 2 at 2.65 Å), 6 Rh (4 at 2.65 and 2 at 2.71 Å) and 2 Ni at 2.91 Å [cuboctahedron]", "Ni2": "6 Nb (4 at 2.66 and 2 at 2.74 Å), 4 Rh (2 at 2.67 and 2 at 2.71 Å) and 2 Ni at 2.91 Å [cuboctahedron]", "Rh1": "6 Nb (4 at 2.66 and 2 at 2.79 Å), 4 Ni (2 at 2.67 and 2 at 2.71 Å) and 2 Rh at 2.92 Å [cuboctahedron]", "Rh2": "4 Nb (2 at 2.60 and 2 at 2.63 Å), 6 Ni (4 at 2.65 and 2 at 2.71 Å) and 2 Rh at 2.92 Å [cuboctahedron]"}, "lowest_mixture_of_other_formulas": [{"formula": "NbNi3", "space_group": "Pmmn", "share_of_atoms": 0.444, "formation_energy_eV_per_atom": -0.281, "structure_is_from": "the Materials Project"}, {"formula": "NbRh", "space_group": "P4/mmm", "share_of_atoms": 0.333, "formation_energy_eV_per_atom": -0.452, "structure_is_from": "the Materials Project"}, {"formula": "NbRh3", "space_group": "P6_3/mmc", "share_of_atoms": 0.222, "formation_energy_eV_per_atom": -0.582, "structure_is_from": "the Materials Project"}], "energy_above_that_mixture_meV_per_atom": 41}, "notes_on_the_results": {"notes": ["No lower state came from starting with parallel or opposed spins."]}, "run_times": {"relaxation_and_ground_state": ["The learned potential PET-OMat, first guess at the structure, which DFT may not use (6 atoms): 11 s on 4 vCPUs (AMD EPYC).", "r²SCAN single point, 10 runs: from 10 s (6 atoms, 400 k-points, light settings) to 47 s (12 atoms, 200 k-points, spin-polarised, light settings) on 4 vCPUs (AMD EPYC), summing to 3.4 min.", "r²SCAN single point, 3 runs (12 atoms, spin-polarised, light settings): from 17 s (240 k-points) to 22 s (270 k-points) on 16 vCPUs (AMD EPYC), summing to 60 s.", "r²SCAN relaxation (6 atoms, 480 k-points, 6 steps): 25 s on 4 vCPUs (AMD EPYC).", "r²SCAN single point with band energies (6 atoms, 576 k-points, bands at 415 k-points): 14 s on 16 vCPUs (AMD EPYC).", "Together these used 36 vCPU-minutes."]}}